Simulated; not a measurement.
{"formula": "Rb3TlCl6", "space_group": "P2_1/c", "property": "large polarons", "method": {"name": "r²SCAN+rVV10, by Fröhlich's model and Feynman's solution of it, from the band masses, the Born charges and the vibrations at Γ, with the response to a field in r²SCAN", "program": "dft", "known_error": "In our tests on six simple semiconductors and halides, the electrons' coupling lay within 20% of the value that follows from measurements in five (listed by Devreese, arXiv:cond-mat/0004497) and was half of it in CuCl (whose measured phonon we took from memory), and holes, edges of d or f bands and compounds of Pb, Bi or Po weren't tested."}, "notes": ["Spin–orbit coupling is left out. Where an edge is made of the levels of Tl, other than s levels, it can change that carrier's mass severalfold, and the other values change with the mass.", "Masses are in electron masses, at the polar phonons' energy from each band edge, and α is the Fröhlich coupling. The model leaves out short-range forces, which can trap a carrier whatever its α.", "The remaining notes are on the crystal's structure and ground state.", "The gap of a halide in r²SCAN+rVV10 is typically 25 to 35% too narrow, by our tests."], "structure": {"cell": {"a": 13.186, "b": 7.868, "c": 12.403, "beta": 107.83}, "sites": [["Rb", "4e", 0.0952, 0.0486, 0.3588], ["Rb", "4e", 0.316, 0.5642, 0.2623], ["Rb", "4e", 0.3176, 0.0697, 0.1166], ["Tl", "2a", 0, 0, 0], ["Tl", "2d", 0.5, 0, 0.5], ["Cl", "4e", 0.099, 0.2227, 0.6076], ["Cl", "4e", 0.1228, 0.4985, 0.376], ["Cl", "4e", 0.1276, 0.6907, 0.6509], ["Cl", "4e", 0.3464, 0.7012, 0.0064], ["Cl", "4e", 0.348, 0.2086, 0.3932], ["Cl", "4e", 0.4987, 0.6404, 0.8075]], "relaxed_in": "r²SCAN+rVV10", "starting_structure": "a measured one from the Crystallography Open Database"}, "values": {"electron_frohlich_coupling": 5.55, "electron_polaron_binding_meV": null, "electron_polaron_mass_m_e": null, "hole_frohlich_coupling": 10.4, "hole_polaron_binding_meV": null, "hole_polaron_mass_m_e": null, "mean_longitudinal_polar_phonon_meV": 18}, "ground_state": {"method": "r²SCAN+rVV10", "program": "dft", "energy_above_hull_meV_per_atom": 0, "magnetic_order": "none"}, "notes_on_the_results": {"notes": ["ε∞ is 2.85 and ε₀ is 6.97, and 1/ε∞ − 1/ε₀, as a mean over directions, is 0.207. The longitudinal polar modes that screen most lie between 7 and 33 meV. One mean stands for them only roughly.", "Electrons, at Γ: the conductivity mass is 0.91, and α uses ⟨√m⟩² = 0.89. Summed over the polar modes, α is 5.55, and with a mean phonon of 18 meV the length √(ħ/2mω) is 15.3 Å. The polaron is bound by 112 meV, and its mass is 4.8. The polaron's binding and mass count as no value, since so strongly coupled a carrier may well trap itself and hop, which a large polaron's model doesn't describe.", "Holes, at Γ: the conductivity mass is 2.9, and α uses ⟨√m⟩² = 3.1, over 2 bands. Summed over the polar modes, α is 10.39, and with a mean phonon of 18 meV the length √(ħ/2mω) is 8.2 Å. The polaron is bound by 261 meV, and its mass is 530. With the band's anisotropy, the coupling adds to the polaron's mass, to first order, as α = 12.49 would in a round band. The bands' mixing, which is left out, would make the polaron heavier. By direction and band, the masses run from about 0.81 to 15 or more, so one mass stands for them only roughly. The polaron's binding and mass count as no value, since so strongly coupled a carrier may well trap itself and hop, which a large polaron's model doesn't describe. At 0.50 Å⁻¹ from this edge the band is still within 0.03 eV of it, so these carriers' values are rough.", "Each band within 0.12 eV of an edge is calculated out to 0.4 Å⁻¹ from it, and interpolated smoothly between the calculated directions. The conductivity mass is from the carriers' mean squared speed in those bands, by Boltzmann's weights. Their kT is set to two fifths of the phonons' energy, so that a parabolic band's current would be carried at that energy.", "For the coupling and the range of masses, a band is taken as a parabola in each direction, which understates α and the polaron's mass where it flattens further out. Where it doesn't reach the phonons' energy, the parabola is fitted where it comes nearest to that, and is rough. In the coupling, a split-off band counts by its Boltzmann factor at 300 K, or is left out if it's over 0.04 eV away and flat in some direction. A polaron's mass is the conductivity mass times the factor that Feynman's whole solution gives for the ellipsoid that best fits its band."]}, "run_times": {"this_property": ["r²SCAN+rVV10 finite-difference Γ-point phonons with their ground state (40 atoms, 18 k-points): 19 min on 16 vCPUs (Intel Xeon).", "r²SCAN DFPT permittivity and Born charges with their ground state (40 atoms, 18 k-points, further k-points of its own for the field's response): 86 s on 16 vCPUs (Intel Xeon).", "r²SCAN+rVV10 single point with band energies, 3 runs (40 atoms, 12 k-points): from 11 s (bands at 1 k-point) to 3.3 min (bands at 105 k-points) on 16 vCPUs, summing to 3.7 min.", "Together these used 6.5 vCPU-hours."]}}